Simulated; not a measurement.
{"formula": "AgGaS2", "space_group": "I-42d", "property": "the electronic and static permittivities, Born charges and optical vibrations at Γ", "method": {"name": "the dielectric response, starting from the crystal as relaxed in BLYP", "program": "our DFT code", "run_in": "BLYP", "as_run": ["Our DFT code calculated the response to a field and the vibrations at Γ by perturbation theory in BLYP, for the relaxed crystal."], "by_quantity": ["birefringence: BLYP, of the electrons alone, at long wavelengths; in size", "refractive index: BLYP, of the electrons alone, at long wavelengths"], "in_general": "Perturbation theory gives the electronic permittivity and, except in most magnets, the Born charges. Where it can't take the ground state's functional, another stands in. Harmonic vibrations give the ions' part. Against measurements, r²SCAN's electronic permittivity was typically 5% off (HSE06's 2%), at worst 31% high or 66% low, and the top frequency 3%. Across 120 crystals, r²SCAN's static permittivity was typically 4% off below 20, and 21% above. Our DFT code gives the electrons' response and force constants. A repeat uses VASP. Our own scripts take slopes where runs give only forces or Berry phases, impose symmetry and sum rules, find the modes, and apply Gonze and Lee's formulas.", "caveats": ["In our tests r²SCAN's ε∞ was 7% above measurement in GaAs, but 29% in Cu₂O, whose band edge has d states."]}, "notes": ["Our DFT code calculated the response to a field and the vibrations at Γ by perturbation theory in BLYP, for the relaxed crystal."], "caution": "Some of these results are doubtful; see the notes after them.", "structure": {"cell": {"a": 5.901, "c": 10.838}, "sites": [["Ag", "4a", 0, 0, 0], ["Ga", "4b", 0, 0, 0.5], ["S", "8d", 0.2898, 0.25, 0.125]], "relaxed_in": "BLYP", "starting_structure": "a measured one from the Crystallography Open Database"}, "values": {"electronic_permittivity": 7.45, "static_permittivity": 11.6, "refractive_index": 2.729, "birefringence": 0.017, "lowest_optical_vibration_at_Γ_in_cm⁻¹": 41, "highest_vibration_at_Γ_without_the_longitudinal_shift_in_cm⁻¹": 308, "highest_vibration_at_Γ_with_the_longitudinal_shift_in_cm⁻¹": 340}, "notes_on_the_results": {"notes": ["Electronic permittivity ε∞, with the ions held: 7.48 in the plane of a and b and 7.39 along c, with a mean of 7.45. Well below the gap and above the vibrations, the mean gives a refractive index of 2.729, and the birefringence is 0.017, with the lower index for a field along c. In BLYP, whose gaps are usually too narrow, the least direct gap is only 0.71 eV, so the index and the figures that follow from it may be too large. In our tests r²SCAN's ε∞ was 7% above measurement in GaAs, but 29% in Cu₂O, whose band edge has d states.", "Born charges in e, as means over directions: Ag +1.27, Ga +2.83, S −2.05 (principal values −2.98, −1.79 and −1.38).", "Static permittivity, with the ions free and the cell held: 11.5 in the plane of a and b and 11.6 along c, with a mean of 11.6. Of the 4.11 that the ions add to the mean, 1.30 comes from the vibration at 275 cm⁻¹ (kinetic energy 58% S and 42% Ga), 0.92 from that at 187 cm⁻¹ (79% S and 16% Ga) and 0.46 from that at 308 cm⁻¹ (83% S and 17% Ga). The lowest vibration that adds 0.1 or more is at 86 cm⁻¹ (48% Ag, 39% Ga and 13% S), and adds 0.37. The polar vibrations' mean frequency, weighted by what each adds and taken over inverse squares, is 172 cm⁻¹. That leaves out those under 58 cm⁻¹, which together add only 0.10.", "Optical vibrations at Γ, without the longitudinal shift, in cm⁻¹: 41* (×2), 54, 58*, 86* (×2), 144* (×2), 178, 187*, 194* (×2), 219, 252, 275* (×2), 288, 307, 307* (×2), 308*. Those marked * are infrared-active. The lowest one's kinetic energy is 85% Ag and 10% S, and the highest one's 83% S and 17% Ga. With the field that a long polar wave brings, the highest frequency in any direction is 340 cm⁻¹, and that vibration's kinetic energy is 77% S and 23% Ga."], "on_the_method": {"caveats": ["In BLYP, whose gaps are usually too narrow, the least direct gap is only 0.71 eV, so the index and the figures that follow from it may be too large."]}}, "run_times": {"this_calculation": ["Our DFT code, BLYP DFPT Γ-point phonons, permittivity and Born charges with their ground state (8 atoms, 200 k-points, 1,728-point k-mesh for the field's response in a reduced basis): 9.4 min on 16 vCPUs (Intel Xeon)."]}}